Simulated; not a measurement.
{"formula": "SrAgBiF6", "space_group": "P4_2nm", "property": "orbital make-up of the electronic states", "method": {"name": "r²SCAN, with Löwdin's projections of the states", "program": "our DFT code", "known_error": "In our tests on 61 crystals, our DFT code and VASP agreed within 0.05 eV on a centre and 1 point on a share nine times in ten, but another choice of orbitals often changes a share by 10 to 60% of itself, and typically moves a centre by 0.1 eV, or by 0.3 for an early metal's d and 0.7 for a metal's p."}, "notes": ["Our DFT code projects the states on free atoms' orbitals, made orthogonal by Löwdin's method, and our own script averages over energy, so counts and shares are approximate.", "A shell's centre is the mean energy of the middle 80% of its filled states, over all its element's atoms, and its marks are the means around their 10% and 90% points. Its count includes its share of the bonds, so a formally empty shell has one too.", "What a shell has below the lowest energy that is counted, as in the 2s bands of N, O and F, is left out, so its count can be short.", "Energies are from the valence-band top, and states are counted down to −12 eV, or −17 for Bi 6s. A shell may have gaps between its marks, so its centre is a mean and needn't be a level. Weight in a distant band can pull a mark far out, and the centre too.", "The shares of the highest filled and the lowest empty state are means over any states that are degenerate with them. Those within 0.3 eV can differ, since a flatter band nearby can outweigh that state.", "The empty d shell of Sr is projected on for the shares, and not for the counts.", "The d shell of Sr is wide enough to take in part of the neighbours' states, so its weight in the filled states can be too high.", "These states are calculated without spin–orbit coupling, which would split Bi 6p.", "The remaining notes are on the crystal's structure and ground state.", "r²SCAN puts Cu's and Ag's filled d levels too high, so such a compound's gap is typically 1 to 2 eV too narrow, and can close.", "With spin–orbit coupling a gap in r²SCAN is usually too narrow, so it needn't be nearer the real one than the gap without."], "caution": "Some of these results are doubtful; see the notes after them.", "values": {"filled_shells": {"Ag 4d": {"electrons_per_atom": 10.0, "centre_eV": -0.79, "lower_mark_eV": -2.3, "upper_mark_eV": -0.2}, "Bi 6s": {"electrons_per_atom": 1.9, "centre_eV": -8.23, "lower_mark_eV": -10.0, "upper_mark_eV": -1.5}, "Bi 6p": {"electrons_per_atom": 0.9, "centre_eV": -5.11, "lower_mark_eV": -5.4, "upper_mark_eV": -4.1}, "F 2p": {"electrons_per_atom": 5.7, "centre_eV": -3.82, "lower_mark_eV": -5.1, "upper_mark_eV": -2.8}}, "shares_within_0.3_eV_of_the_valence_band_top_percent": {"Ag 4d": 78, "F 2p": 18, "Bi 6s": 1, "the rest": 2}, "shares_within_0.3_eV_of_the_conduction_band_bottom_percent": {"Bi 6p": 38, "F 2p": 12, "Sr 4d": 4, "Bi 6s": 1, "the rest": 45}, "shares_of_the_highest_filled_state_percent": {"Ag 4d": 72, "F 2p": 22, "Bi 6s": 4, "Sr 4d": 1, "the rest": 1}, "shares_of_the_lowest_empty_state_percent": {"Bi 6p": 45, "F 2p": 12, "Sr 4d": 5, "the rest": 37}}, "structure": {"cell": {"a": 5.406, "c": 11.425}, "sites": [["Ag", "2a", 0, 0, 0], ["Sr", "2a", 0, 0, 0.3338], ["Bi", "2a", 0, 0, 0.664], ["F", "4c", 0.1889, 0.1889, 0.5061], ["F", "4c", 0.1871, 0.1871, 0.8155], ["F", "4c", 0.2047, 0.2047, 0.1731]], "relaxed_in": "r²SCAN", "starting_structure": "a calculated one from the Alexandria database"}, "ground_state": {"method": "r²SCAN", "program": "our DFT code", "energy_above_hull_meV_per_atom": 107, "magnetic_order": "none"}, "notes_on_the_results": {"notes": ["The rest of the states lies in shells that aren't named, such as most elements' outer s, or in no orbital, as between the atoms. At the conduction-band bottom it is so large that the named shells are a poor description. Most metals' empty p shells aren't projected on, so their neighbours' counts and shares take in part of that weight."]}, "run_times": {"this_property": ["Our DFT code, r²SCAN single point with density of states, 2 runs (18 atoms, 75 k-points, 500-point k-mesh for the density of states): 31 to 33 s each on 16 vCPUs (AMD EPYC).", "Of these, the runs added for the analysis of the shells (methods run: r²SCAN) used 8.8 vCPU-minutes.", "Of these, the runs added for the analysis of the band edges (methods run: r²SCAN) used 8.3 vCPU-minutes.", "A calculation may also rest on runs that weren't added for it."]}}